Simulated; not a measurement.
{"material": "amorphous Al₆₈Si₃₂ oxide", "family": "silicate glasses and oxynitrides", "design": {"base": "Al", "second": "Si", "second_percent": 32, "third": null, "third_percent": 0, "fourth": null, "fourth_percent": 0, "nitrogen": 0}, "nominal_atomic_percent": {"Al": 25.56, "O": 62.41, "Si": 12.03}, "method": "One cell of this glass, which learned potentials quenched from the melt and DFT then relaxed. One cell's values scatter about the glass's. Springs kept the hot anions from pairing. So fast a quench leaves more disorder than a real glass has, and the composition may really crystallise or unmix. VASP then calculated the cells in r²SCAN+rVV10 at one k-point, without spin. A learned potential proposes how the ions follow a strain or a field, and directions in which it slides are pinned. That can leave one cell's modulus a fifth too high. The moduli are Voigt's averages, an upper bound. Neighbours are counted within 1.32 times the cation's usual distance to its three nearest anions, and their means are over the cations. The mean bond length averages each kind of bond's median. The formation energy is from the elements' crystals and molecules, with no correction. The electrons' responses are plain r²SCAN's. The spectrum is of independent electrons on a finer mesh, with the empty bands raised by HSE06's shift. Tauc's line is fitted where α is 30,000 to 200,000 per cm, and no gap is given where it ends well below the cells' lowest transitions. The index is at 633 nm, from ε∞ in a finite field, with that spectrum's dispersion.", "check_against_measurements": {"summary": "Against measurements on dense films and bulk glasses of oxides and oxynitrides, this method's mean error, and its root-mean-square error in a change, were: density 1% low and 5% (45 cases); Young's modulus 18% low and 21% (29 cases); index 1% high and 3% (34 cases); dielectric constant κ 3% low and 37% (76 cases); Tauc gap 13% low and 23% (31 cases, and 1 with no value). Over amorphous materials of all sorts, they were 1% high and 2% for 50 bond lengths, and 1% high and 13% for 53 coordination numbers. No formation energy or thermal conductivity was compared.", "properties": {"density": {"bar": "met", "least_change_taken_as_resolved": "12%"}, "Young's modulus": {"bar": "missed, with an error in a change of 21% (23% among films), against a bar of 11% and 64% for predicting no change", "least_change_taken_as_resolved": "26%"}, "refractive index": {"bar": "missed, with an error in a change of 4.1% among films, against a bar of 3.5% and 19% for predicting no change", "least_change_taken_as_resolved": "7%"}, "dielectric constant κ": {"bar": "missed, with an error in a change of 37% (45% among films), against a bar of 15% and 90% for predicting no change", "least_change_taken_as_resolved": "57%"}, "Tauc gap": {"bar": "missed, with an error in a change of 23%, against a bar of 9% and 39% for predicting no change", "least_change_taken_as_resolved": "26%"}, "mean bond length": {"bar": "missed, with an error in a change of 2.7% among films, against a bar of 2% and 22% for predicting no change", "least_change_taken_as_resolved": "4%"}, "mean coordination number": {"bar": "missed, with an error in a change of 13% (15% among films), against a bar of 10% and 69% for predicting no change", "least_change_taken_as_resolved": "17%"}}}, "atoms_in_the_cell": {"Al": 26, "O": 63, "Si": 12}, "density_g_per_cm3": 2.924, "youngs_modulus_gpa": 127.932, "mean_coordination": 4.395, "mean_bond_length_angstrom": 1.76, "formation_energy_ev_per_atom": -3.075, "static_dielectric_constant": 6.733, "refractive_index": 1.627, "tauc_gap_ev": 6.039, "bulk_modulus_gpa": 97.674, "shear_modulus_gpa": 49.907, "electronic_dielectric_constant": 2.61, "hse06_gap_between_levels_at_gamma_ev": 5.27, "failures": [], "structure_from_the_learned_potential": {"cubic_cell_side_angstrom": 10.528, "positions_angstrom": {"Al": [[4.159, 10.202, 2.532], [4.36, 0.373, 5.182], [6.467, 0.449, 9.046], [6.77, 10.08, 3.67], [4.707, 4.666, 0.821], [1.578, 8.61, 9.907], [6.99, 5.829, 9.457], [3.648, 2.158, 9.966], [7.035, 1.208, 6.507], [9.991, 10.465, 4.806], [10.483, 2.941, 5.859], [5.883, 8.033, 7.643], [8.448, 8.05, 3.404], [0.658, 2.134, 8.618], [10.007, 5.47, 3.257], [3.17, 2.365, 2.589], [0.729, 5.942, 5.958], [7.396, 3.832, 2.673], [3.462, 6.683, 5.785], [10.333, 2.425, 2.926], [1.159, 5.847, 0.762], [5.028, 5.0, 3.44], [1.993, 4.429, 3.837], [9.283, 9.799, 0.164], [5.676, 7.859, 4.49], [4.7, 5.047, 8.305]], "O": [[6.3, 0.26, 5.248], [5.95, 0.247, 2.218], [1.216, 7.419, 8.737], [10.482, 1.356, 1.536], [5.377, 4.063, 6.87], [4.668, 9.388, 4.09], [3.916, 1.115, 3.584], [6.022, 4.72, 1.986], [7.415, 5.425, 6.393], [2.132, 5.215, 9.963], [8.488, 5.261, 8.821], [3.843, 3.425, 8.596], [3.574, 9.98, 6.504], [10.365, 7.299, 3.798], [9.366, 3.634, 6.976], [9.012, 8.546, 1.433], [2.451, 7.711, 3.227], [9.297, 9.027, 9.126], [0.877, 9.69, 4.143], [1.136, 2.311, 6.953], [5.627, 4.661, 9.865], [3.787, 3.111, 0.949], [10.037, 6.222, 0.443], [9.184, 3.842, 2.828], [1.513, 2.813, 3.167], [3.258, 6.004, 7.665], [4.035, 8.831, 1.466], [2.406, 5.278, 5.333], [4.632, 6.432, 4.287], [10.086, 0.807, 8.806], [3.889, 6.075, 1.569], [8.534, 6.331, 2.558], [1.909, 7.507, 0.758], [5.461, 1.301, 10.387], [5.672, 6.548, 8.499], [9.823, 10.01, 6.465], [4.241, 1.974, 5.965], [10.018, 1.728, 4.566], [6.684, 8.413, 3.061], [8.583, 9.884, 3.856], [2.867, 9.441, 9.164], [7.583, 7.91, 7.415], [6.471, 4.265, 4.256], [3.666, 3.941, 3.382], [0.182, 4.567, 4.783], [7.776, 0.206, 7.788], [1.816, 1.724, 10.012], [0.709, 5.216, 7.662], [6.035, 1.791, 7.875], [5.391, 9.602, 8.436], [9.725, 6.706, 6.287], [7.466, 2.677, 5.789], [7.388, 6.857, 0.223], [1.757, 7.542, 5.655], [7.296, 2.348, 1.766], [7.657, 0.258, 0.052], [3.772, 1.159, 8.429], [2.683, 0.732, 1.581], [10.427, 3.514, 9.397], [0.656, 9.881, 0.28], [1.102, 5.285, 2.443], [4.937, 7.726, 6.21], [7.573, 7.451, 4.927]], "Si": [[1.222, 8.138, 4.197], [8.746, 6.961, 1.01], [9.742, 4.439, 8.297], [1.274, 0.809, 0.763], [1.866, 5.982, 8.57], [3.198, 7.53, 1.791], [9.34, 10.167, 7.974], [8.165, 6.878, 6.337], [6.74, 4.087, 5.884], [6.61, 1.13, 1.036], [4.552, 2.448, 7.429], [3.776, 10.096, 8.06]]}}, "structure_relaxed_by_dft": {"cubic_cell_side_angstrom": 10.514, "positions_angstrom": {"Al": [[4.155, 10.191, 2.522], [4.343, 0.364, 5.169], [6.454, 0.443, 9.039], [6.777, 10.073, 3.668], [4.69, 4.659, 0.819], [1.552, 8.597, 9.879], [6.966, 5.814, 9.453], [3.638, 2.148, 9.958], [7.025, 1.191, 6.503], [9.987, 10.464, 4.803], [10.481, 2.946, 5.849], [5.869, 8.023, 7.636], [8.45, 8.045, 3.409], [0.669, 2.13, 8.599], [9.996, 5.469, 3.257], [3.167, 2.361, 2.586], [0.729, 5.938, 5.949], [7.397, 3.844, 2.66], [3.462, 6.677, 5.77], [10.318, 2.425, 2.919], [1.159, 5.843, 0.766], [5.032, 4.987, 3.443], [1.996, 4.427, 3.826], [9.268, 9.776, 0.181], [5.669, 7.856, 4.481], [4.685, 5.037, 8.292]], "O": [[6.288, 0.233, 5.252], [5.95, 0.262, 2.226], [1.203, 7.397, 8.716], [10.461, 1.351, 1.537], [5.372, 4.054, 6.862], [4.65, 9.368, 4.077], [3.914, 1.118, 3.579], [6.008, 4.709, 1.979], [7.41, 5.417, 6.387], [2.127, 5.198, 9.955], [8.465, 5.249, 8.817], [3.831, 3.42, 8.586], [3.536, 9.97, 6.485], [10.342, 7.307, 3.793], [9.346, 3.615, 6.966], [9.001, 8.526, 1.448], [2.447, 7.713, 3.209], [9.301, 9.003, 9.127], [0.891, 9.699, 4.137], [1.158, 2.327, 6.941], [5.617, 4.642, 9.85], [3.78, 3.102, 0.953], [10.019, 6.206, 0.448], [9.183, 3.843, 2.825], [1.512, 2.815, 3.154], [3.247, 5.989, 7.647], [4.041, 8.83, 1.442], [2.403, 5.276, 5.319], [4.631, 6.423, 4.276], [10.087, 0.802, 8.778], [3.875, 6.069, 1.554], [8.513, 6.314, 2.569], [1.9, 7.502, 0.744], [5.451, 1.297, 10.377], [5.657, 6.538, 8.489], [9.804, 9.982, 6.453], [4.249, 1.966, 5.951], [10.015, 1.737, 4.563], [6.686, 8.411, 3.056], [8.585, 9.882, 3.85], [2.846, 9.428, 9.149], [7.572, 7.903, 7.42], [6.478, 4.268, 4.247], [3.667, 3.933, 3.38], [0.178, 4.562, 4.783], [7.766, 0.198, 7.791], [1.813, 1.722, 9.998], [0.697, 5.199, 7.651], [6.033, 1.789, 7.871], [5.37, 9.59, 8.416], [9.713, 6.7, 6.281], [7.454, 2.655, 5.771], [7.361, 6.845, 0.234], [1.755, 7.536, 5.642], [7.308, 2.361, 1.748], [7.65, 0.25, 0.058], [3.767, 1.159, 8.419], [2.685, 0.727, 1.575], [10.403, 3.495, 9.39], [0.649, 9.863, 0.283], [1.105, 5.292, 2.448], [4.927, 7.721, 6.202], [7.559, 7.451, 4.928]], "Si": [[1.225, 8.141, 4.187], [8.725, 6.943, 1.018], [9.718, 4.424, 8.289], [1.27, 0.805, 0.762], [1.859, 5.961, 8.558], [3.196, 7.531, 1.77], [9.33, 10.14, 7.967], [8.153, 6.873, 6.335], [6.74, 4.075, 5.876], [6.608, 1.136, 1.037], [4.548, 2.446, 7.419], [3.753, 10.082, 8.042]]}}, "run_times": ["melt and quench on the learned potential PET-MAD-S 1.6, 3 runs (101 atoms): 3,037 to 3,543 s each on 4 vCPUs (Intel Xeon).", "r²SCAN+rVV10 relaxation in VASP, 6 runs (96 to 101 atoms): 152 to 257 s each on 16 vCPUs (AMD EPYC, Intel Xeon).", "r²SCAN response to a field in VASP, 4 runs (96 to 101 atoms): 457 to 844 s each on 16 vCPUs (AMD EPYC, Intel Xeon).", "r²SCAN+rVV10 force constants in VASP, 4 runs (96 to 101 atoms): 263 to 536 s each on 16 vCPUs (AMD EPYC).", "r²SCAN+rVV10 elastic constants in VASP, 6 runs (96 to 101 atoms): 475 to 1,130 s each on 16 vCPUs (AMD EPYC).", "HSE06 levels in VASP, 4 runs (96 to 101 atoms): 110 to 150 s each on 16 vCPUs (AMD EPYC).", "r²SCAN optical spectrum in VASP, 4 runs (96 to 101 atoms): 323 to 640 s each on 16 vCPUs (AMD EPYC, Intel Xeon).", "r²SCAN response to a field in VASP (again, by damped steps, as the Born charges had missed their sum rule) (101 atoms): 939 s on 16 vCPUs (Intel Xeon).", "melt and quench on the learned potential PET-MAD-S 1.6 (with VASP's single points, to correct its pressure), 3 runs (96 to 101 atoms): 6,021 to 6,425 s each on 4 vCPUs (AMD EPYC)."]}